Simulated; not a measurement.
{"formula": "MoCrB2", "space_group": "Amm2", "property": "magnetic ground state among collinear orders", "method": {"name": "r²SCAN", "program": "dft", "known_error": "On metals of V to Ni other than oxides and halides in our tests, it told rightly whether a magnet has a net moment or is an antiferromagnet in 82 of 96, made strong magnets' net moments 14% too large on average, and gave moments to 13 of 22 that have no magnetic order. Its competing phases and elements may have used any of our builds. Put on one zero, their energies agreed within 0.13 meV per atom in nine of ten, but about one magnetic run in fifty ended in another state."}, "notes": ["The moments are spins alone, and a site's is that within a sphere whose radius is about 0.4 of its atom's shortest bond.", "r²SCAN puts the magnetic metals Cr, Fe and Co too low in energy beside many of their compounds, so one that has been made can seem unstable, most of all where that element is among its competing phases.", "Plain r²SCAN's moments in the antiferromagnetic metals that we tested were about right where the measured ones are large, but 1 to 2 μB too high where those are about 2 μB or less. Plain r²SCAN also gives moments, small or large, to many metals that have no magnetic order."], "caution": "Some of these results are doubtful; see the notes after them.", "values": {"magnetic_order": "antiferromagnetic", "kind_of_order_is_decided_in_this_method": true, "net_moment_μB_per_formula_unit": 0.0, "site_moments_μB": {"Cr": [1.47, -1.47]}, "list_of_orders": [{"order": "the ground state's order (spins opposed in all of the Cr–Cr pairs at 3.01 Å, half at 3.09 Å, half at 4.32 Å and 1/4 at 4.36 Å)", "energy_meV_per_magnetic_atom": -73}, {"order": "spins opposed in all of the Cr–Cr pairs at 3.01 Å, all at 3.09 Å, none at 4.32 Å and half at 4.36 Å", "energy_meV_per_magnetic_atom": -64}, {"order": "spins opposed in all of the Cr–Cr pairs at 3.01 Å, none at 3.09 Å, all at 4.32 Å and none at 4.36 Å", "energy_meV_per_magnetic_atom": -63}, {"order": "spins opposed in all of the Cr–Cr pairs at 3.01 Å, none at 3.09 Å, all at 4.32 Å and all at 4.36 Å", "energy_meV_per_magnetic_atom": -52}, {"order": "parallel spins", "energy_meV_per_magnetic_atom": 0}]}, "structure": {"cell": {"a": 3.013, "b": 3.089, "c": 8.164}, "sites": [["Mo", "2a", 0, 0, 0], ["Cr", "2b", 0.5, 0, 0.2887], ["B", "2a", 0, 0, 0.7121], ["B", "2b", 0.5, 0, 0.5883]], "relaxed_in": "r²SCAN", "starting_structure": "a calculated one from the Materials Project"}, "ground_state": {"method": "r²SCAN", "program": "dft", "energy_above_hull_meV_per_atom": 34}, "notes_on_the_results": {"notes": ["By their coarse meshes of k-points, the list's energies can be several meV off.", "Spins are opposed in all of the Cr–Cr pairs at 3.01 Å and in half at 3.09 Å.", "This is the lowest state found from 21 collinear starts. The list's distances and energies, per Cr, are from rougher runs with fewer k-points, on one structure close to the final one. With the two compared states relaxed and with the full k-points, this state lies 65 meV per Cr below parallel spins. The list leaves out further states, from −18.5 up.", "In its magnetic order, a distortion shifts atoms by up to 0.01 Å, which is averaged out in the structure that is given."]}}